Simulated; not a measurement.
{"formula": "La3Zn2Al", "space_group": "P-3m1", "property": "magnetic ground state among collinear orders", "method": {"name": "r²SCAN", "program": "dft", "known_error": "On metals with no moment on V to Ni or in an f shell in our tests, it told rightly whether a magnet has a net moment or is an antiferromagnet in 4 of 7, gave moments to 7 of 18 that have no magnetic order, and made weak magnets' moments several times too large. Its competing phases and elements may have used any of our builds. Put on one zero, their energies agreed within 0.13 meV per atom in nine of ten, but about one magnetic run in fifty ended in another state."}, "values": {"magnetic_order": "none", "kind_of_order_is_decided_in_this_method": true, "net_moment_μB_per_formula_unit": 0.0}, "structure": {"cell": {"a": 5.338, "c": 13.108}, "sites": [["La", "2c", 0, 0, 0.2478], ["La", "2d", "1/3", "2/3", 0.0794], ["La", "2d", "1/3", "2/3", 0.5816], ["Zn", "1a", 0, 0, 0], ["Zn", "1b", 0, 0, 0.5], ["Zn", "2d", "1/3", "2/3", 0.8305], ["Al", "2d", "1/3", "2/3", 0.3307]], "relaxed_in": "r²SCAN", "starting_structure": "a calculated one from the Alexandria database"}, "ground_state": {"method": "r²SCAN", "program": "dft", "energy_above_hull_meV_per_atom": 32}, "notes_on_the_results": {"notes": ["No lower state came from starting with parallel or opposed spins."]}}